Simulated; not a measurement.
{"material": "amorphous Sc₀.₇Al₀.₃O₁.₂₉N₀.₁₄ on GaN", "family": "amorphous insulators on GaN and silicon carbide", "design": {"channel": "GaN", "host": "Sc", "guest": "Al", "share": 0.3, "nitrogen": 0.1}, "what": "one periodic stack of amorphous Sc₀.₇Al₀.₃O₁.₂₉N₀.₁₄ and GaN(0001), with two interfaces", "formula": "Al15Ga120Sc35H18N128O72", "method": "Quenched from the melt with the learned potential PET-MAD, and partly relaxed in r²SCAN with the channel's inner planes held. The barriers use this stack's line-up, HSE06 edges for the channel, and dielectric-dependent PBE0 edges for the vibrating glass. The channel is two mirrored halves, whose backs are capped with hydrogen and face each other across a gap.", "check_against_measurements": {"summary": "Barriers for holes were compared with 18 photoemission values from three groups, mostly of simple oxides on GaN. A change of insulator within one group's values was 0.63 eV off, against 1.03 eV for predicting no change, but among the metal oxides alone it was hardly better than predicting no change. Barriers for electrons failed the same check (1.6 eV off, no better than no change), and oxynitrides, the interface's own dipole and the other properties are unchecked.", "properties": {"barrier for holes": {"bar": "missed, with an error in a change of 0.63 eV, where 0.5 was allowed and predicting no change gives 1.03", "least_change_taken_as_resolved": "0.65 eV"}}, "failed": {"barrier for electrons": "an error in a change of 1.63 eV, against a bar of 0.50 and 1.60 for predicting no change"}}, "known_limit": "Against 12 measured cases on GaN and SiC, ten of this method's conduction edges were within about 0.8 eV, as often high as low. MgO's was about 3 eV too low, and that of an oxide of Al and Ti 1.5 eV too high. So a change in the barrier for electrons between insulators was no better than predicting none.", "caveats": ["By our own rule, a cell is partly crystallised if its cations' strongest Bragg peak is over half a perfect crystal's. Glassy ones have 0.15 to 0.4 of it, and some lie between.", "The hybrid's gaps of these glasses can miss those of real films by about 2 eV either way. Silica's is 9.9 eV against a measured 8.9 (Afanas'ev and Stesmans, 2000), and MgO's barriers on GaN are 2.3 eV for holes and 0.1 for electrons, against a measured 1.2 and 2.8 (Supardan and colleagues, 2019)."], "quench_ps": 13.8, "partly_crystallised": false, "strongest_bragg_peak_of_the_cations": 0.32, "barriers_ev": {"electrons": 1.417, "holes": 0.702}, "r2scan_gap_at_one_k_point_ev": 2.203, "largest_force_left_ev_angstrom": 0.06, "structure_from_learned_potential": {"lattice_angstrom": [[9.567, 5.524, 0.0], [-9.567, 5.524, 0.0], [0.0, 0.0, 46.794]], "sites_fractional": [["Ga", 0.0028, 0.5079, 0.6001], ["Ga", 0.1639, 0.8395, 0.5996], ["Ga", 0.996, 0.0047, 0.597], ["Ga", 0.1638, 0.333, 0.6006], ["Ga", 0.3309, 0.6744, 0.6], ["Ga", 0.3303, 0.1721, 0.6027], ["Ga", 0.5002, 0.5082, 0.6002], ["Ga", 0.6662, 0.8385, 0.5972], ["Ga", 0.5017, 0.0066, 0.6003], ["Ga", 0.6668, 0.3399, 0.598], ["Ga", 0.8324, 0.6747, 0.5982], ["Ga", 0.8321, 0.1764, 0.5962], ["N", 0.1666, 0.6739, 0.5856], ["N", 0.3346, 0.0077, 0.5878], ["N", 0.1674, 0.1691, 0.5856], ["N", 0.3304, 0.5047, 0.5877], ["N", 0.4978, 0.8388, 0.5855], ["N", 0.4964, 0.3376, 0.5868], ["N", 0.6651, 0.6708, 0.5848], ["N", 0.83, 0.0066, 0.5843], ["N", 0.6626, 0.1719, 0.5848], ["N", 0.8348, 0.5067, 0.5859], ["N", 0.9985, 0.8386, 0.5847], ["N", 0.004, 0.3428, 0.5854], ["Ga", 0.1667, 0.6675, 0.5442], ["Ga", 0.3338, 0.0017, 0.5451], ["Ga", 0.1678, 0.1672, 0.5442], ["Ga", 0.3329, 0.5007, 0.545], ["Ga", 0.4992, 0.8341, 0.544], ["Ga", 0.4986, 0.3333, 0.5447], ["Ga", 0.6663, 0.6665, 0.5436], ["Ga", 0.8329, 0.0004, 0.5431], ["Ga", 0.6652, 0.1667, 0.5435], ["Ga", 0.8341, 0.5009, 0.5441], ["Ga", 0.0001, 0.8337, 0.5436], ["Ga", 0.0016, 0.3354, 0.544], ["N", 0.0, 0.5, 0.5304], ["N", 0.1667, 0.8333, 0.5304], ["N", 0.0, 0.0, 0.5304], ["N", 0.1667, 0.3333, 0.5304], ["N", 0.3333, 0.6667, 0.5304], ["N", 0.3333, 0.1667, 0.5304], ["N", 0.5, 0.5, 0.5304], ["N", 0.6667, 0.8333, 0.5304], ["N", 0.5, 0.0, 0.5304], ["N", 0.6667, 0.3333, 0.5304], ["N", 0.8333, 0.6667, 0.5304], ["N", 0.8333, 0.1667, 0.5304], ["Ga", 0.0, 0.5, 0.4886], ["Ga", 0.1667, 0.8333, 0.4886], ["Ga", 0.0, 0.0, 0.4886], ["Ga", 0.1667, 0.3333, 0.4886], ["Ga", 0.3333, 0.6667, 0.4886], ["Ga", 0.3333, 0.1667, 0.4886], ["Ga", 0.5, 0.5, 0.4886], ["Ga", 0.6667, 0.8333, 0.4886], ["Ga", 0.5, 0.0, 0.4886], ["Ga", 0.6667, 0.3333, 0.4886], ["Ga", 0.8333, 0.6667, 0.4886], ["Ga", 0.8333, 0.1667, 0.4886], ["N", 0.1667, 0.6667, 0.4749], ["N", 0.3333, 1.0, 0.4749], ["N", 0.1667, 0.1667, 0.4749], ["N", 0.3333, 0.5, 0.4749], ["N", 0.5, 0.8333, 0.4749], ["N", 0.5, 0.3333, 0.4749], ["N", 0.6667, 0.6667, 0.4749], ["N", 0.8333, 1.0, 0.4749], ["N", 0.6667, 0.1667, 0.4749], ["N", 0.8333, 0.5, 0.4749], ["N", 0.0, 0.8333, 0.4749], ["N", 1.0, 0.3333, 0.4749], ["Ga", 0.1667, 0.6667, 0.4331], ["Ga", 0.3333, 1.0, 0.4331], ["Ga", 0.1667, 0.1667, 0.4331], ["Ga", 0.3333, 0.5, 0.4331], ["Ga", 0.5, 0.8333, 0.4331], ["Ga", 0.5, 0.3333, 0.4331], ["Ga", 0.6667, 0.6667, 0.4331], ["Ga", 0.8333, 1.0, 0.4331], ["Ga", 0.6667, 0.1667, 0.4331], ["Ga", 0.8333, 0.5, 0.4331], ["Ga", 0.0, 0.8333, 0.4331], ["Ga", 1.0, 0.3333, 0.4331], ["N", 0.0, 0.5, 0.4194], ["N", 0.1667, 0.8333, 0.4194], ["N", 0.0, 0.0, 0.4194], ["N", 0.1667, 0.3333, 0.4194], ["N", 0.3333, 0.6667, 0.4194], ["N", 0.3333, 0.1667, 0.4194], ["N", 0.5, 0.5, 0.4194], ["N", 0.6667, 0.8333, 0.4194], ["N", 0.5, 0.0, 0.4194], ["N", 0.6667, 0.3333, 0.4194], ["N", 0.8333, 0.6667, 0.4194], ["N", 0.8333, 0.1667, 0.4194], ["Ga", 0.0, 0.5, 0.3776], ["Ga", 0.1667, 0.8333, 0.3776], ["Ga", 0.0, 0.0, 0.3776], ["Ga", 0.1667, 0.3333, 0.3776], ["Ga", 0.3333, 0.6667, 0.3776], ["Ga", 0.3333, 0.1667, 0.3776], ["Ga", 0.5, 0.5, 0.3776], ["Ga", 0.6667, 0.8333, 0.3776], ["Ga", 0.5, 0.0, 0.3776], ["Ga", 0.6667, 0.3333, 0.3776], ["Ga", 0.8333, 0.6667, 0.3776], ["Ga", 0.8333, 0.1667, 0.3776], ["N", 0.1667, 0.6667, 0.3639], ["N", 0.3333, 1.0, 0.3639], ["N", 0.1667, 0.1667, 0.3639], ["N", 0.3333, 0.5, 0.3639], ["N", 0.5, 0.8333, 0.3639], ["N", 0.5, 0.3333, 0.3639], ["N", 0.6667, 0.6667, 0.3639], ["N", 0.8333, 1.0, 0.3639], ["N", 0.6667, 0.1667, 0.3639], ["N", 0.8333, 0.5, 0.3639], ["N", 0.0, 0.8333, 0.3639], ["N", 1.0, 0.3333, 0.3639], ["H", 0.3333, 1.0, 0.3421], ["H", 0.1667, 0.1667, 0.3421], ["H", 0.3333, 0.5, 0.3421], ["H", 0.5, 0.8333, 0.3421], ["H", 0.6667, 0.6667, 0.3421], ["H", 0.6667, 0.1667, 0.3421], ["H", 0.8333, 0.5, 0.3421], ["H", 0.0, 0.8333, 0.3421], ["H", 1.0, 0.3333, 0.3421], ["Ga", 0.0046, 0.4985, 0.0013], ["Ga", 0.1661, 0.8299, 0.0012], ["Ga", 0.9974, 0.9894, 0.0012], ["Ga", 0.1648, 0.3227, 0.9978], ["Ga", 0.3364, 0.6634, 0.9996], ["Ga", 0.3334, 0.1599, 0.0007], ["Ga", 0.498, 0.4917, 0.9999], ["Ga", 0.6653, 0.8296, 0.9978], ["Ga", 0.504, 0.9972, 0.0003], ["Ga", 0.6704, 0.3265, 0.9995], ["Ga", 0.8316, 0.6582, 0.0001], ["Ga", 0.8346, 0.1614, 0.9999], ["N", 0.1711, 0.6658, 0.0137], ["N", 0.3356, 0.9953, 0.0137], ["N", 0.1675, 0.1605, 0.014], ["N", 0.3302, 0.4922, 0.0123], ["N", 0.5003, 0.8292, 0.0136], ["N", 0.5018, 0.3272, 0.0129], ["N", 0.6632, 0.6611, 0.013], ["N", 0.8315, 0.9931, 0.0142], ["N", 0.6691, 0.1627, 0.0144], ["N", 0.8346, 0.4941, 0.0139], ["N", 0.998, 0.8235, 0.0147], ["N", 0.0034, 0.3295, 0.0133], ["Ga", 0.1677, 0.6668, 0.0556], ["Ga", 0.334, 0.9995, 0.0556], ["Ga", 0.1667, 0.1664, 0.0555], ["Ga", 0.3324, 0.4986, 0.0548], ["Ga", 0.5007, 0.8329, 0.0552], ["Ga", 0.5007, 0.3328, 0.0552], ["Ga", 0.6663, 0.6668, 0.0549], ["Ga", 0.8325, 0.9988, 0.0554], ["Ga", 0.6674, 0.1665, 0.0556], ["Ga", 0.8333, 0.4994, 0.0555], ["Ga", 0.9995, 0.832, 0.0559], ["Ga", 0.0006, 0.3323, 0.0552], ["N", 0.0, 0.5, 0.0692], ["N", 0.1667, 0.8333, 0.0692], ["N", 0.0, 0.0, 0.0692], ["N", 0.1667, 0.3333, 0.0692], ["N", 0.3333, 0.6667, 0.0692], ["N", 0.3333, 0.1667, 0.0692], ["N", 0.5, 0.5, 0.0692], ["N", 0.6667, 0.8333, 0.0692], ["N", 0.5, 0.0, 0.0692], ["N", 0.6667, 0.3333, 0.0692], ["N", 0.8333, 0.6667, 0.0692], ["N", 0.8333, 0.1667, 0.0692], ["Ga", 0.0, 0.5, 0.111], ["Ga", 0.1667, 0.8333, 0.111], ["Ga", 0.0, 0.0, 0.111], ["Ga", 0.1667, 0.3333, 0.111], ["Ga", 0.3333, 0.6667, 0.111], ["Ga", 0.3333, 0.1667, 0.111], ["Ga", 0.5, 0.5, 0.111], ["Ga", 0.6667, 0.8333, 0.111], ["Ga", 0.5, 0.0, 0.111], ["Ga", 0.6667, 0.3333, 0.111], ["Ga", 0.8333, 0.6667, 0.111], ["Ga", 0.8333, 0.1667, 0.111], ["N", 0.1667, 0.6667, 0.1247], ["N", 0.3333, 1.0, 0.1247], ["N", 0.1667, 0.1667, 0.1247], ["N", 0.3333, 0.5, 0.1247], ["N", 0.5, 0.8333, 0.1247], ["N", 0.5, 0.3333, 0.1247], ["N", 0.6667, 0.6667, 0.1247], ["N", 0.8333, 1.0, 0.1247], ["N", 0.6667, 0.1667, 0.1247], ["N", 0.8333, 0.5, 0.1247], ["N", 0.0, 0.8333, 0.1247], ["N", 1.0, 0.3333, 0.1247], ["Ga", 0.1667, 0.6667, 0.1665], ["Ga", 0.3333, 1.0, 0.1665], ["Ga", 0.1667, 0.1667, 0.1665], ["Ga", 0.3333, 0.5, 0.1665], ["Ga", 0.5, 0.8333, 0.1665], ["Ga", 0.5, 0.3333, 0.1665], ["Ga", 0.6667, 0.6667, 0.1665], ["Ga", 0.8333, 1.0, 0.1665], ["Ga", 0.6667, 0.1667, 0.1665], ["Ga", 0.8333, 0.5, 0.1665], ["Ga", 0.0, 0.8333, 0.1665], ["Ga", 1.0, 0.3333, 0.1665], ["N", 0.0, 0.5, 0.1802], ["N", 0.1667, 0.8333, 0.1802], ["N", 0.0, 0.0, 0.1802], ["N", 0.1667, 0.3333, 0.1802], ["N", 0.3333, 0.6667, 0.1802], ["N", 0.3333, 0.1667, 0.1802], ["N", 0.5, 0.5, 0.1802], ["N", 0.6667, 0.8333, 0.1802], ["N", 0.5, 0.0, 0.1802], ["N", 0.6667, 0.3333, 0.1802], ["N", 0.8333, 0.6667, 0.1802], ["N", 0.8333, 0.1667, 0.1802], ["Ga", 0.0, 0.5, 0.222], ["Ga", 0.1667, 0.8333, 0.222], ["Ga", 0.0, 0.0, 0.222], ["Ga", 0.1667, 0.3333, 0.222], ["Ga", 0.3333, 0.6667, 0.222], ["Ga", 0.3333, 0.1667, 0.222], ["Ga", 0.5, 0.5, 0.222], ["Ga", 0.6667, 0.8333, 0.222], ["Ga", 0.5, 0.0, 0.222], ["Ga", 0.6667, 0.3333, 0.222], ["Ga", 0.8333, 0.6667, 0.222], ["Ga", 0.8333, 0.1667, 0.222], ["N", 0.1667, 0.6667, 0.2357], ["N", 0.3333, 1.0, 0.2357], ["N", 0.1667, 0.1667, 0.2357], ["N", 0.3333, 0.5, 0.2357], ["N", 0.5, 0.8333, 0.2357], ["N", 0.5, 0.3333, 0.2357], ["N", 0.6667, 0.6667, 0.2357], ["N", 0.8333, 1.0, 0.2357], ["N", 0.6667, 0.1667, 0.2357], ["N", 0.8333, 0.5, 0.2357], ["N", 0.0, 0.8333, 0.2357], ["N", 1.0, 0.3333, 0.2357], ["H", 0.3333, 1.0, 0.2575], ["H", 0.1667, 0.1667, 0.2575], ["H", 0.3333, 0.5, 0.2575], ["H", 0.5, 0.8333, 0.2575], ["H", 0.6667, 0.6667, 0.2575], ["H", 0.6667, 0.1667, 0.2575], ["H", 0.8333, 0.5, 0.2575], ["H", 0.0, 0.8333, 0.2575], ["H", 1.0, 0.3333, 0.2575], ["O", 0.0701, 0.2602, 0.6893], ["Sc", 0.6941, 0.1373, 0.8282], ["O", 0.9685, 0.2641, 0.7391], ["N", 0.654, 0.6395, 0.9159], ["Sc", 0.4861, 0.6315, 0.937], ["O", 0.8076, 0.0478, 0.8427], ["O", 0.3209, 0.1329, 0.96], ["O", 0.1207, 0.4606, 0.8588], ["O", 0.1382, 0.2871, 0.6385], ["O", 0.8292, 0.691, 0.6382], ["O", 0.6735, 0.7941, 0.7831], ["Sc", 0.8531, 0.2948, 0.7667], ["O", 0.8142, 0.2754, 0.8593], ["Sc", 0.1367, 0.5156, 0.8187], ["Sc", 0.9287, 0.6201, 0.7664], ["O", 0.1889, 0.8966, 0.8513], ["Sc", 0.0224, 0.1425, 0.825], ["Sc", 0.0551, 0.1542, 0.7258], ["O", 0.816, 0.4518, 0.9109], ["O", 0.0582, 0.1474, 0.8655], ["O", 0.3602, 0.331, 0.6909], ["Al", 0.2584, 0.3038, 0.7844], ["Al", 0.5067, 0.8426, 0.6515], ["Sc", 0.1703, 0.7033, 0.6639], ["O", 0.5331, 0.0171, 0.9607], ["O", 0.9273, 0.9943, 0.7533], ["Sc", 0.6731, 0.6879, 0.6629], ["N", 0.4511, 0.5735, 0.7369], ["Sc", 0.7204, 0.8441, 0.8249], ["O", 0.3344, 0.1972, 0.6433], ["O", 0.053, 0.8178, 0.7386], ["O", 0.0155, 0.5453, 0.6392], ["O", 0.772, 0.099, 0.7878], ["N", 0.9981, 0.9771, 0.9612], ["Sc", 0.4682, 0.1113, 0.9321], ["Al", 0.1675, 0.4613, 0.8954], ["O", 0.6861, 0.3245, 0.9599], ["O", 0.8087, 0.6438, 0.9611], ["O", 0.5182, 0.52, 0.6395], ["Sc", 0.705, 0.4017, 0.7198], ["O", 0.7825, 0.6275, 0.7386], ["Sc", 0.3368, 0.0818, 0.6887], ["O", 0.6497, 0.9453, 0.7364], ["N", 0.8419, 0.1583, 0.9592], ["O", 0.8325, 0.3708, 0.6864], ["O", 0.535, 0.3771, 0.741], ["Sc", 0.9669, 0.7804, 0.8382], ["O", 0.3424, 0.0491, 0.7312], ["O", 0.9187, 0.84, 0.8778], ["O", 0.8344, 0.2048, 0.6347], ["Al", 0.9846, 0.1284, 0.9476], ["O", 0.7417, 0.5212, 0.7876], ["O", 0.337, 0.7187, 0.6394], ["Sc", 0.5259, 0.916, 0.8806], ["Al", 0.394, 0.3944, 0.7269], ["O", 0.6583, 0.2339, 0.7505], ["Al", 0.8958, 0.752, 0.7141], ["N", 0.8237, 0.8449, 0.693], ["Sc", 0.187, 0.6845, 0.9416], ["O", 0.1758, 0.1291, 0.7972], ["O", 0.6777, 0.0496, 0.9076], ["O", 0.276, 0.7106, 0.8136], ["O", 0.4406, 0.3963, 0.79], ["Sc", 0.008, 0.8799, 0.6612], ["O", 0.6, 0.7914, 0.8642], ["N", 0.1822, 0.0341, 0.9088], ["O", 0.1671, 0.8399, 0.9605], ["Al", 0.0301, 0.0136, 0.89], ["O", 0.9747, 0.6995, 0.6856], ["O", 0.1869, 0.5844, 0.6983], ["Sc", 0.6852, 0.1876, 0.6636], ["Sc", 0.8727, 0.3536, 0.941], ["Sc", 0.3247, 0.8996, 0.8192], ["Al", 0.8076, 0.466, 0.8167], ["Sc", 0.6693, 0.4726, 0.9337], ["O", 0.4377, 0.0561, 0.7877], ["O", 0.4749, 0.4671, 0.9594], ["O", 0.9901, 0.3283, 0.9066], ["O", 0.6414, 0.8215, 0.6363], ["O", 0.1461, 0.8485, 0.6384], ["O", 0.5074, 0.988, 0.8425], ["Sc", 0.3299, 0.3081, 0.9328], ["Sc", 0.8679, 0.1506, 0.8829], ["O", 0.6794, 0.517, 0.6842], ["O", 0.749, 0.6869, 0.8351], ["O", 0.9089, 0.4691, 0.7385], ["O", 0.0243, 0.514, 0.9617], ["O", 0.9475, 0.4629, 0.796], ["Sc", 0.6, 0.5862, 0.7656], ["Sc", 0.4988, 0.0216, 0.7507], ["O", 0.3147, 0.4655, 0.9108], ["O", 0.9102, 0.5709, 0.8454], ["O", 0.5443, 0.2164, 0.6873], ["O", 0.3371, 0.8131, 0.7436], ["Al", 0.6774, 0.0059, 0.9456], ["O", 0.1431, 0.3459, 0.8027], ["Sc", 0.812, 0.8034, 0.9403], ["O", 0.6761, 0.35, 0.6379], ["Al", 0.2489, 0.9457, 0.8865], ["O", 0.3383, 0.6646, 0.9594], ["O", 0.4915, 0.2945, 0.9172], ["O", 0.5291, 0.0073, 0.6406], ["Al", 0.7583, 0.959, 0.7655], ["O", 0.9636, 0.996, 0.6358], ["O", 0.1516, 0.2757, 0.9578], ["Al", 0.2261, 0.8644, 0.7274], ["Sc", 0.9316, 0.1345, 0.6576], ["Sc", 0.0091, 0.4064, 0.7074], ["O", 0.1398, 0.0685, 0.685], ["Sc", 0.0485, 0.947, 0.7796], ["Al", 0.2139, 0.2431, 0.6671], ["O", 0.9352, 0.9353, 0.8149], ["O", 0.2356, 0.2762, 0.746], ["O", 0.5326, 0.7951, 0.6866], ["O", 0.2628, 0.8742, 0.6901], ["Al", 0.1562, 0.9855, 0.9472], ["Sc", 0.8464, 0.5276, 0.6596], ["Sc", 0.3798, 0.6865, 0.719], ["Sc", 0.7052, 0.6998, 0.8762], ["N", 0.3811, 0.9311, 0.905], ["Al", 0.7033, 0.9151, 0.7024], ["O", 0.6693, 0.2937, 0.8134], ["Sc", 0.5203, 0.363, 0.6612], ["Sc", 0.936, 0.4645, 0.8783], ["N", 0.6551, 0.8327, 0.9565], ["Sc", 0.54, 0.285, 0.7815], ["O", 0.9188, 0.0393, 0.9135], ["O", 0.1367, 0.6026, 0.9038], ["O", 0.7598, 0.0715, 0.6833], ["O", 0.0407, 0.7768, 0.7966]]}, "structure_after_r2scan": {"lattice_angstrom": [[9.567, 5.524, 0.0], [-9.567, 5.524, 0.0], [0.0, 0.0, 46.794]], "sites_fractional": [["Ga", 0.0046, 0.507, 0.6002], ["Ga", 0.1654, 0.8386, 0.5999], ["Ga", 0.9976, 0.0039, 0.5973], ["Ga", 0.165, 0.3318, 0.6009], ["Ga", 0.3321, 0.6732, 0.6], ["Ga", 0.3313, 0.1712, 0.6025], ["Ga", 0.5014, 0.5071, 0.6003], ["Ga", 0.6678, 0.8373, 0.5973], ["Ga", 0.5028, 0.005, 0.6005], ["Ga", 0.6679, 0.3386, 0.5981], ["Ga", 0.8338, 0.6739, 0.5985], ["Ga", 0.8336, 0.1757, 0.5964], ["N", 0.1682, 0.6736, 0.5857], ["N", 0.3359, 0.0067, 0.5879], ["N", 0.1684, 0.1685, 0.5857], ["N", 0.3316, 0.5037, 0.5878], ["N", 0.4993, 0.8378, 0.5856], ["N", 0.4979, 0.3369, 0.5868], ["N", 0.6667, 0.6699, 0.5849], ["N", 0.8317, 0.0061, 0.5845], ["N", 0.6637, 0.1707, 0.5849], ["N", 0.8362, 0.5061, 0.5861], ["N", 1.0, 0.8378, 0.585], ["N", 0.0054, 0.342, 0.5856], ["Ga", 0.1669, 0.6676, 0.5443], ["Ga", 0.334, 0.0015, 0.5452], ["Ga", 0.1679, 0.1673, 0.5443], ["Ga", 0.3328, 0.5004, 0.5451], ["Ga", 0.4994, 0.834, 0.5441], ["Ga", 0.4989, 0.3333, 0.5448], ["Ga", 0.6665, 0.6665, 0.5437], ["Ga", 0.8331, 0.0005, 0.5433], ["Ga", 0.6654, 0.1665, 0.5436], ["Ga", 0.8343, 0.501, 0.5442], ["Ga", 0.0002, 0.8336, 0.5437], ["Ga", 0.002, 0.3355, 0.5441], ["N", 0.0, 0.5, 0.5304], ["N", 0.1667, 0.8333, 0.5304], ["N", 0.0, 0.0, 0.5304], ["N", 0.1667, 0.3333, 0.5304], ["N", 0.3333, 0.6667, 0.5304], ["N", 0.3333, 0.1667, 0.5304], ["N", 0.5, 0.5, 0.5304], ["N", 0.6667, 0.8333, 0.5304], ["N", 0.5, 0.0, 0.5304], ["N", 0.6667, 0.3333, 0.5304], ["N", 0.8333, 0.6667, 0.5304], ["N", 0.8333, 0.1667, 0.5304], ["Ga", 0.0, 0.5, 0.4886], ["Ga", 0.1667, 0.8333, 0.4886], ["Ga", 0.0, 0.0, 0.4886], ["Ga", 0.1667, 0.3333, 0.4886], ["Ga", 0.3333, 0.6667, 0.4886], ["Ga", 0.3333, 0.1667, 0.4886], ["Ga", 0.5, 0.5, 0.4886], ["Ga", 0.6667, 0.8333, 0.4886], ["Ga", 0.5, 0.0, 0.4886], ["Ga", 0.6667, 0.3333, 0.4886], ["Ga", 0.8333, 0.6667, 0.4886], ["Ga", 0.8333, 0.1667, 0.4886], ["N", 0.1667, 0.6667, 0.4749], ["N", 0.3333, 1.0, 0.4749], ["N", 0.1667, 0.1667, 0.4749], ["N", 0.3333, 0.5, 0.4749], ["N", 0.5, 0.8333, 0.4749], ["N", 0.5, 0.3333, 0.4749], ["N", 0.6667, 0.6667, 0.4749], ["N", 0.8333, 1.0, 0.4749], ["N", 0.6667, 0.1667, 0.4749], ["N", 0.8333, 0.5, 0.4749], ["N", 0.0, 0.8333, 0.4749], ["N", 1.0, 0.3333, 0.4749], ["Ga", 0.1667, 0.6667, 0.4331], ["Ga", 0.3333, 1.0, 0.4331], ["Ga", 0.1667, 0.1667, 0.4331], ["Ga", 0.3333, 0.5, 0.4331], ["Ga", 0.5, 0.8333, 0.4331], ["Ga", 0.5, 0.3333, 0.4331], ["Ga", 0.6667, 0.6667, 0.4331], ["Ga", 0.8333, 1.0, 0.4331], ["Ga", 0.6667, 0.1667, 0.4331], ["Ga", 0.8333, 0.5, 0.4331], ["Ga", 0.0, 0.8333, 0.4331], ["Ga", 1.0, 0.3333, 0.4331], ["N", 0.0, 0.5, 0.4194], ["N", 0.1667, 0.8333, 0.4194], ["N", 0.0, 0.0, 0.4194], ["N", 0.1667, 0.3333, 0.4194], ["N", 0.3333, 0.6667, 0.4194], ["N", 0.3333, 0.1667, 0.4194], ["N", 0.5, 0.5, 0.4194], ["N", 0.6667, 0.8333, 0.4194], ["N", 0.5, 0.0, 0.4194], ["N", 0.6667, 0.3333, 0.4194], ["N", 0.8333, 0.6667, 0.4194], ["N", 0.8333, 0.1667, 0.4194], ["Ga", 0.0, 0.5, 0.3776], ["Ga", 0.1667, 0.8333, 0.3776], ["Ga", 0.0, 0.0, 0.3776], ["Ga", 0.1667, 0.3333, 0.3776], ["Ga", 0.3333, 0.6667, 0.3776], ["Ga", 0.3333, 0.1667, 0.3776], ["Ga", 0.5, 0.5, 0.3776], ["Ga", 0.6667, 0.8333, 0.3776], ["Ga", 0.5, 0.0, 0.3776], ["Ga", 0.6667, 0.3333, 0.3776], ["Ga", 0.8333, 0.6667, 0.3776], ["Ga", 0.8333, 0.1667, 0.3776], ["N", 0.1667, 0.6667, 0.3639], ["N", 0.3333, 1.0, 0.3639], ["N", 0.1667, 0.1667, 0.3639], ["N", 0.3333, 0.5, 0.3639], ["N", 0.5, 0.8333, 0.3639], ["N", 0.5, 0.3333, 0.3639], ["N", 0.6667, 0.6667, 0.3639], ["N", 0.8333, 1.0, 0.3639], ["N", 0.6667, 0.1667, 0.3639], ["N", 0.8333, 0.5, 0.3639], ["N", 0.0, 0.8333, 0.3639], ["N", 1.0, 0.3333, 0.3639], ["H", 0.3333, 1.0, 0.3421], ["H", 0.1667, 0.1667, 0.3421], ["H", 0.3333, 0.5, 0.3421], ["H", 0.5, 0.8333, 0.3421], ["H", 0.6667, 0.6667, 0.3421], ["H", 0.6667, 0.1667, 0.3421], ["H", 0.8333, 0.5, 0.3421], ["H", 0.0, 0.8333, 0.3421], ["H", 1.0, 0.3333, 0.3421], ["Ga", 0.004, 0.4999, 0.0009], ["Ga", 0.1654, 0.8287, 0.0018], ["Ga", 0.9957, 0.9894, 0.0016], ["Ga", 0.1626, 0.3224, 0.9981], ["Ga", 0.335, 0.6637, 0.9997], ["Ga", 0.3309, 0.1594, 0.001], ["Ga", 0.4974, 0.4926, 0.0004], ["Ga", 0.6641, 0.8302, 0.9978], ["Ga", 0.5027, 0.9987, 1.0], ["Ga", 0.6716, 0.3292, 0.0002], ["Ga", 0.831, 0.6594, 0.9999], ["Ga", 0.8326, 0.1613, 0.9995], ["N", 0.1705, 0.6653, 0.0141], ["N", 0.3348, 0.9957, 0.0139], ["N", 0.166, 0.1611, 0.0143], ["N", 0.329, 0.4922, 0.0125], ["N", 0.4993, 0.8307, 0.0134], ["N", 0.5006, 0.3272, 0.0129], ["N", 0.6626, 0.662, 0.0131], ["N", 0.8302, 0.9938, 0.0143], ["N", 0.6678, 0.1629, 0.0144], ["N", 0.8356, 0.4969, 0.0143], ["N", 0.9976, 0.8238, 0.0149], ["N", 0.0015, 0.3298, 0.0131], ["Ga", 0.1674, 0.6665, 0.0557], ["Ga", 0.3342, 0.9996, 0.0556], ["Ga", 0.1665, 0.1665, 0.0556], ["Ga", 0.332, 0.4986, 0.0548], ["Ga", 0.5005, 0.8333, 0.0551], ["Ga", 0.5005, 0.3327, 0.0552], ["Ga", 0.6664, 0.6671, 0.0549], ["Ga", 0.8322, 0.999, 0.0553], ["Ga", 0.6672, 0.1663, 0.0555], ["Ga", 0.8338, 0.5001, 0.0556], ["Ga", 0.9992, 0.8319, 0.0559], ["Ga", 0.0003, 0.3324, 0.055], ["N", 0.0, 0.5, 0.0692], ["N", 0.1667, 0.8333, 0.0692], ["N", 0.0, 0.0, 0.0692], ["N", 0.1667, 0.3333, 0.0692], ["N", 0.3333, 0.6667, 0.0692], ["N", 0.3333, 0.1667, 0.0692], ["N", 0.5, 0.5, 0.0692], ["N", 0.6667, 0.8333, 0.0692], ["N", 0.5, 0.0, 0.0692], ["N", 0.6667, 0.3333, 0.0692], ["N", 0.8333, 0.6667, 0.0692], ["N", 0.8333, 0.1667, 0.0692], ["Ga", 0.0, 0.5, 0.111], ["Ga", 0.1667, 0.8333, 0.111], ["Ga", 0.0, 0.0, 0.111], ["Ga", 0.1667, 0.3333, 0.111], ["Ga", 0.3333, 0.6667, 0.111], ["Ga", 0.3333, 0.1667, 0.111], ["Ga", 0.5, 0.5, 0.111], ["Ga", 0.6667, 0.8333, 0.111], ["Ga", 0.5, 0.0, 0.111], ["Ga", 0.6667, 0.3333, 0.111], ["Ga", 0.8333, 0.6667, 0.111], ["Ga", 0.8333, 0.1667, 0.111], ["N", 0.1667, 0.6667, 0.1247], ["N", 0.3333, 1.0, 0.1247], ["N", 0.1667, 0.1667, 0.1247], ["N", 0.3333, 0.5, 0.1247], ["N", 0.5, 0.8333, 0.1247], ["N", 0.5, 0.3333, 0.1247], ["N", 0.6667, 0.6667, 0.1247], ["N", 0.8333, 1.0, 0.1247], ["N", 0.6667, 0.1667, 0.1247], ["N", 0.8333, 0.5, 0.1247], ["N", 0.0, 0.8333, 0.1247], ["N", 1.0, 0.3333, 0.1247], ["Ga", 0.1667, 0.6667, 0.1665], ["Ga", 0.3333, 1.0, 0.1665], ["Ga", 0.1667, 0.1667, 0.1665], ["Ga", 0.3333, 0.5, 0.1665], ["Ga", 0.5, 0.8333, 0.1665], ["Ga", 0.5, 0.3333, 0.1665], ["Ga", 0.6667, 0.6667, 0.1665], ["Ga", 0.8333, 1.0, 0.1665], ["Ga", 0.6667, 0.1667, 0.1665], ["Ga", 0.8333, 0.5, 0.1665], ["Ga", 0.0, 0.8333, 0.1665], ["Ga", 1.0, 0.3333, 0.1665], ["N", 0.0, 0.5, 0.1802], ["N", 0.1667, 0.8333, 0.1802], ["N", 0.0, 0.0, 0.1802], ["N", 0.1667, 0.3333, 0.1802], ["N", 0.3333, 0.6667, 0.1802], ["N", 0.3333, 0.1667, 0.1802], ["N", 0.5, 0.5, 0.1802], ["N", 0.6667, 0.8333, 0.1802], ["N", 0.5, 0.0, 0.1802], ["N", 0.6667, 0.3333, 0.1802], ["N", 0.8333, 0.6667, 0.1802], ["N", 0.8333, 0.1667, 0.1802], ["Ga", 0.0, 0.5, 0.222], ["Ga", 0.1667, 0.8333, 0.222], ["Ga", 0.0, 0.0, 0.222], ["Ga", 0.1667, 0.3333, 0.222], ["Ga", 0.3333, 0.6667, 0.222], ["Ga", 0.3333, 0.1667, 0.222], ["Ga", 0.5, 0.5, 0.222], ["Ga", 0.6667, 0.8333, 0.222], ["Ga", 0.5, 0.0, 0.222], ["Ga", 0.6667, 0.3333, 0.222], ["Ga", 0.8333, 0.6667, 0.222], ["Ga", 0.8333, 0.1667, 0.222], ["N", 0.1667, 0.6667, 0.2357], ["N", 0.3333, 1.0, 0.2357], ["N", 0.1667, 0.1667, 0.2357], ["N", 0.3333, 0.5, 0.2357], ["N", 0.5, 0.8333, 0.2357], ["N", 0.5, 0.3333, 0.2357], ["N", 0.6667, 0.6667, 0.2357], ["N", 0.8333, 1.0, 0.2357], ["N", 0.6667, 0.1667, 0.2357], ["N", 0.8333, 0.5, 0.2357], ["N", 0.0, 0.8333, 0.2357], ["N", 1.0, 0.3333, 0.2357], ["H", 0.3333, 1.0, 0.2575], ["H", 0.1667, 0.1667, 0.2575], ["H", 0.3333, 0.5, 0.2575], ["H", 0.5, 0.8333, 0.2575], ["H", 0.6667, 0.6667, 0.2575], ["H", 0.6667, 0.1667, 0.2575], ["H", 0.8333, 0.5, 0.2575], ["H", 0.0, 0.8333, 0.2575], ["H", 1.0, 0.3333, 0.2575], ["O", 0.0726, 0.255, 0.6897], ["Sc", 0.6906, 0.1253, 0.8279], ["O", 0.9701, 0.2567, 0.7396], ["N", 0.6483, 0.6353, 0.9158], ["Sc", 0.4835, 0.6309, 0.9372], ["O", 0.8201, 0.0502, 0.8408], ["O", 0.3092, 0.128, 0.9607], ["O", 0.1131, 0.4464, 0.8588], ["O", 0.1411, 0.2863, 0.639], ["O", 0.8316, 0.6879, 0.6384], ["O", 0.6785, 0.7854, 0.7827], ["Sc", 0.8496, 0.2838, 0.7667], ["O", 0.8022, 0.26, 0.8604], ["Sc", 0.1393, 0.5035, 0.8187], ["Sc", 0.9328, 0.6133, 0.7658], ["O", 0.1842, 0.876, 0.8515], ["Sc", 0.0345, 0.1349, 0.8259], ["Sc", 0.0571, 0.1478, 0.726], ["O", 0.8113, 0.4469, 0.9107], ["O", 0.0654, 0.1388, 0.8667], ["O", 0.3621, 0.3229, 0.6911], ["Al", 0.2632, 0.2937, 0.7848], ["Al", 0.5094, 0.8384, 0.6513], ["Sc", 0.1734, 0.6989, 0.6642], ["O", 0.529, 0.0216, 0.96], ["O", 0.9312, 0.9886, 0.7539], ["Sc", 0.674, 0.6826, 0.6631], ["N", 0.4532, 0.5663, 0.7371], ["Sc", 0.729, 0.8413, 0.8242], ["O", 0.3351, 0.195, 0.643], ["O", 0.057, 0.8127, 0.7385], ["O", 0.018, 0.5423, 0.6392], ["O", 0.7593, 0.0829, 0.7863], ["N", 0.992, 0.9741, 0.9618], ["Sc", 0.4379, 0.0898, 0.9312], ["Al", 0.1605, 0.4536, 0.8955], ["O", 0.6992, 0.3382, 0.9614], ["O", 0.8063, 0.646, 0.9611], ["O", 0.5203, 0.5166, 0.6395], ["Sc", 0.7051, 0.3926, 0.7191], ["O", 0.7864, 0.622, 0.7385], ["Sc", 0.3408, 0.0796, 0.6901], ["O", 0.6499, 0.934, 0.7359], ["N", 0.8372, 0.1552, 0.9589], ["O", 0.835, 0.3662, 0.6863], ["O", 0.5376, 0.3718, 0.7409], ["Sc", 0.9665, 0.7685, 0.8374], ["O", 0.3481, 0.0429, 0.7321], ["O", 0.9171, 0.8308, 0.8777], ["O", 0.8369, 0.2028, 0.6348], ["Al", 0.9804, 0.1255, 0.9474], ["O", 0.7497, 0.5178, 0.7874], ["O", 0.3395, 0.7142, 0.6395], ["Sc", 0.523, 0.9027, 0.8805], ["Al", 0.3954, 0.387, 0.7271], ["O", 0.6562, 0.2239, 0.7497], ["Al", 0.8989, 0.7468, 0.7141], ["N", 0.8256, 0.839, 0.6932], ["Sc", 0.1919, 0.6883, 0.94], ["O", 0.1853, 0.1195, 0.7977], ["O", 0.6757, 0.0365, 0.9067], ["O", 0.2791, 0.6991, 0.8147], ["O", 0.4447, 0.3862, 0.7903], ["Sc", 0.0104, 0.8757, 0.6612], ["O", 0.6094, 0.7922, 0.8631], ["N", 0.1787, 0.006, 0.9096], ["O", 0.1677, 0.8371, 0.9615], ["Al", 0.0323, 0.0023, 0.8905], ["O", 0.9771, 0.6943, 0.6857], ["O", 0.1876, 0.5801, 0.699], ["Sc", 0.6875, 0.1836, 0.6635], ["Sc", 0.8746, 0.3557, 0.9411], ["Sc", 0.3218, 0.8869, 0.819], ["Al", 0.8114, 0.4556, 0.8154], ["Sc", 0.668, 0.4686, 0.934], ["O", 0.4425, 0.0456, 0.7882], ["O", 0.4726, 0.4676, 0.96], ["O", 0.9856, 0.318, 0.9067], ["O", 0.6448, 0.8188, 0.6363], ["O", 0.148, 0.8441, 0.6387], ["O", 0.5042, 0.9785, 0.8433], ["Sc", 0.3289, 0.3107, 0.9344], ["Sc", 0.8682, 0.1412, 0.8823], ["O", 0.681, 0.512, 0.684], ["O", 0.7501, 0.6802, 0.8346], ["O", 0.9068, 0.4578, 0.7387], ["O", 0.0269, 0.5166, 0.9616], ["O", 0.9527, 0.4529, 0.7959], ["Sc", 0.6042, 0.5775, 0.7655], ["Sc", 0.5051, 0.0103, 0.7513], ["O", 0.3098, 0.4634, 0.9115], ["O", 0.9044, 0.5577, 0.8448], ["O", 0.5477, 0.2138, 0.6875], ["O", 0.3393, 0.8051, 0.7439], ["Al", 0.6711, 0.0046, 0.945], ["O", 0.1482, 0.3334, 0.8037], ["Sc", 0.8078, 0.8031, 0.9396], ["O", 0.6774, 0.346, 0.6379], ["Al", 0.2352, 0.9092, 0.8871], ["O", 0.3367, 0.6643, 0.9598], ["O", 0.4841, 0.2841, 0.9192], ["O", 0.5312, 0.0032, 0.6407], ["Al", 0.7593, 0.9486, 0.7647], ["O", 0.9688, 0.9953, 0.6361], ["O", 0.1469, 0.273, 0.9581], ["Al", 0.2308, 0.8588, 0.7276], ["Sc", 0.9351, 0.1334, 0.6576], ["Sc", 0.0101, 0.3999, 0.7078], ["O", 0.1429, 0.0632, 0.6854], ["Sc", 0.0539, 0.9399, 0.7795], ["Al", 0.2159, 0.2375, 0.6672], ["O", 0.9426, 0.9274, 0.8152], ["O", 0.239, 0.2671, 0.7464], ["O", 0.5346, 0.7897, 0.6863], ["O", 0.2681, 0.8706, 0.6904], ["Al", 0.1465, 0.9759, 0.9483], ["Sc", 0.8485, 0.5236, 0.6595], ["Sc", 0.3826, 0.6796, 0.7189], ["Sc", 0.704, 0.6912, 0.8756], ["N", 0.3679, 0.8965, 0.9064], ["Al", 0.7058, 0.9095, 0.7018], ["O", 0.6761, 0.2838, 0.8111], ["Sc", 0.5213, 0.3585, 0.6608], ["Sc", 0.927, 0.4517, 0.8778], ["N", 0.6513, 0.832, 0.9566], ["Sc", 0.5375, 0.2701, 0.7806], ["O", 0.9218, 0.0329, 0.9136], ["O", 0.1241, 0.5907, 0.9035], ["O", 0.7624, 0.0676, 0.6835], ["O", 0.0486, 0.7704, 0.7965]]}, "definitions": "The barrier for holes is the channel's valence edge less the insulator's, and that for electrons is the insulator's conduction edge less the channel's. By our own rule, the glass's valence edge passes over one filled level for every 20 anions, which in oxides usually puts it 0.2 to 0.7 eV under the highest, and with nitrogen can put it further. Its conduction edge passes over up to as many empty levels that are spread over fewer than ten atoms.", "run_times": ["r²SCAN and HSE06 on the channel's crystal (4 atoms): 11 s on 16 vCPUs (Intel Xeon).", "melt, quench and vibrations of the glass with PET-MAD, 6 runs (114 atoms): 1,691 to 1,789 s each on 4 vCPUs (AMD EPYC).", "r²SCAN relaxation of the glass in the DFT code, 6 runs (114 atoms): 129 to 417 s each on 16 vCPUs (AMD EPYC, Intel Xeon).", "levels of the glass in the DFT code, once with HSE06 and twice with dielectric-dependent PBE0, 6 runs (114 atoms): 328 to 854 s each on 16 vCPUs (Intel Xeon).", "melt and quench of the insulator on the channel with PET-MAD, 10 runs (298 atoms): 1,222 to 1,636 s each on 16 vCPUs (AMD EPYC).", "r²SCAN relaxation of the stack in the DFT code, 10 runs (388 atoms): 391 to 785 s each on 16 vCPUs (AMD EPYC, Intel Xeon)."]}